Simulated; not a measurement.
{"property": "binding energies and charge levels of a defect pair", "host": "Hf₀.₅Zr₀.₅O₂ in hafnia's polar orthorhombic form, with Hf and Zr in alternate (001) planes", "formula": "HfZrO4", "space_group": "Pc", "defect": "Al on a site of Hf next to Y on a site of Zr", "symbol": "Al_Hf–Y_Zr", "method": "The defects' values and the gaps are calculated by DFT, and not measured. The main ones are the hybrid HSE06's, with PBE0's and r²SCAN's beside them where those were obtained. The program is the DFT code, a plane-wave PAW code, at 420 eV, with one mean-value k-point in each supercell. In every functional the cell is held at r²SCAN's lattice, and the host's sites and the distances between them are r²SCAN's. At each charge r²SCAN relaxed many starts in the small cell (sites, bonds made or broken, spins and random moves), and the best of those in the main cell. HSE06 then relaxed the best few at the charges that might be stable, with further starts where a carrier might settle on one atom. PBE0, whose gap is wider, relaxed HSE06's lowest states again. Charged cells have Kumagai and Oba's correction (Phys. Rev. B 89, 195205), by our own code, with the static permittivity. Band edges are the perfect crystal's in the same functional, a hybrid's from a coarse mesh plus r²SCAN's change to a fine one, and they aren't shifted to the measured gap. As a check of the size, r²SCAN's lowest structures were relaxed again in the large cell. There is no spin–orbit coupling, dispersion term or vibrational energy. Each run's spin is collinear and fixed. Open shells with no net spin were tried only on dangling bonds in a covalent crystal, or where some moments had turned over by themselves. Holes on separate anions were mostly tried only with parallel spins, so their net spin is undecided.", "known_error": "Against 60 measured levels of pairs, most of them in Si and none a deep one in an oxide, this method's HSE06 missed by 0.09 eV on average and by at most 0.42, so close levels or spins may be in the wrong order, and 14 of the 60 came out metastable or at or beyond a band's edge. Against 18 measured binding energies HSE06 missed by 0.21 eV on average and by at most 0.74, nearly always binding too strongly. Other functionals' values weren't checked against measurements. Levels in wide-gap oxides and nitrides are probably less sure, since they move with the share of exact exchange. The large cell moved about 95% of r²SCAN's levels and bindings by 0.09 eV or less, though it tends to move a layered host's further. Searching 61 defects again, with three times the random moves, found a lower state in HSE06 for 5 of them, by 0.2 to 0.5 eV, and at 7 of 183 stable charges.", "definitions": "The two parts are nearest neighbours of their kinds of site, and an interstitial lies beside its partner or on an atom beside it. A binding energy is the separate parts' energy less the pair's, so it's positive where they attract. At a fixed charge the parts share it in the cheapest way that their counted states allow, which may leave a hole (h⁺) or an electron (e⁻) to the crystal. At a given Fermi level each has its own stable charge, and electrons come and go at that level. A neutral defect is the lowest of its neutral state and its charged ones with their carriers given to the crystal, at the band's edge or self-trapped. Each charge has the lowest sites, shape and spin that were found for it, so a level may join states on unlike sites. Levels are thermodynamic. Stable charges, structures and unlabelled values are HSE06's. A level at or just beyond an edge is of a localised state, and may lie inside the real gap, above all where HSE06's is too narrow. Another functional's values are for the same charges, from its own valence band, and may lie outside its own gap. They're left out where no such state was obtained in it, or its lowest isn't counted. A state isn't counted if a carrier has over 30% of its weight spread on the far half of the atoms, so shallow, hydrogen-like levels are missing, and such a donor or acceptor shows as charged across the gap. Nor is one in which the host breaks down at an extreme charge, by joining its anions with more holes than the parts bring or by further atoms leaving their sites, though most that have a milder charge's shape do count, as do most pairs with v_O at +2. Such states weren't searched in full. A state's energy is its cell's less the perfect cell's, with its electrons exchanged at the valence band's top and no reservoir for its atoms. Its nearest atoms are in Å from its middle. An atom's moment is the spin in its share of the cell, which can be a neighbour's dangling bond's. A small v is a vacancy.", "notes_with_values_in_HSE06_unless_they_name_another_method": ["At charges of +5 and above the search is much less sure in this polar host. In HSE06, like defects in polar HfO₂ and Hf₀.₅Zr₀.₅O₂ differed there by up to 2 eV.", "Some of these results are doubtful; see the notes after them."], "band_gap_eV": {"HSE06": 5.58, "PBE0": 6.35, "r2SCAN": 4.47}, "binding_energies": {"at_fixed_charge": [{"reaction": "Al_Hf(0) + Y_Zr(0) → Al_Hf–Y_Zr(0)", "doubt": "Undecided, since in HSE06 it would move by -1.1 eV with the rearranged states that aren't counted.", "binding_eV": {"HSE06": 1.33, "PBE0": 1.33, "r2SCAN": 0.8, "r2SCAN_in_the_large_cell": 0.79}}, {"reaction": "Al_Hf(-1) + Y_Zr(-1) → Al_Hf–Y_Zr(-2)", "binding_eV": {"HSE06": -0.02, "PBE0": -0.02, "r2SCAN": -0.03, "r2SCAN_in_the_large_cell": -0.06}}], "by_fermi_level_in_HSE06": [{"fermi_level": "the host's own trapped hole's", "reaction": "Al_Hf(+1) + Y_Zr(+1) + 2 e⁻ → Al_Hf–Y_Zr(0)", "doubt": "Undecided, since in HSE06 it would move by -0.7 eV with the rearranged states that aren't counted.", "binding_eV": {"HSE06": 1.08}}, {"fermi_level": "mid-gap", "reaction": "Al_Hf(-1) + Y_Zr(-1) → Al_Hf–Y_Zr(-2)", "binding_eV": {"HSE06": -0.02}}, {"fermi_level": "the conduction band's bottom", "reaction": "Al_Hf(-1) + Y_Zr(-1) → Al_Hf–Y_Zr(-2)", "binding_eV": {"HSE06": -0.02}}], "between_neutral_defects_in_HSE06": {"binding_eV": {"HSE06": 1.33}, "with_their_carriers_in_the_crystal": []}}, "stable_charges_in_HSE06": [0, -2], "charge_transition_levels": [{"transition": "(0/-2)", "above_valence_band_eV": {"HSE06": 1.49, "PBE0": 1.87, "r2SCAN": 0.62, "r2SCAN_in_the_large_cell": 0.63}, "below_conduction_band_in_HSE06_eV": 4.1}], "levels_of_metastable_charges_between": [{"transition": "(0/-1)", "above_valence_band_eV": {"HSE06": 1.72, "r2SCAN": 0.66}, "below_conduction_band_in_HSE06_eV": 3.86}, {"transition": "(-1/-2)", "above_valence_band_eV": {"HSE06": 1.25, "r2SCAN": 0.58}, "below_conduction_band_in_HSE06_eV": 4.34}], "parts_alone": {"Al_Hf": {"stable_charges_in_HSE06": [1, 0, -1], "charge_transition_levels": [{"transition": "(+1/0)", "above_valence_band_eV": {"HSE06": 0.5, "PBE0": 0.89, "r2SCAN": -0.1}, "below_conduction_band_in_HSE06_eV": 5.08}, {"transition": "(0/-1)", "above_valence_band_eV": {"HSE06": 1.04, "PBE0": 1.42, "r2SCAN": 0.38, "r2SCAN_in_the_large_cell": 0.37}, "below_conduction_band_in_HSE06_eV": 4.54}]}, "Y_Zr": {"stable_charges_in_HSE06": [1, 0, -1], "charge_transition_levels": [{"transition": "(+1/0)", "above_valence_band_eV": {"HSE06": 0.42, "PBE0": 0.8, "r2SCAN": -0.14, "r2SCAN_in_the_large_cell": -0.11}, "below_conduction_band_in_HSE06_eV": 5.16}, {"transition": "(0/-1)", "above_valence_band_eV": {"HSE06": 0.58, "PBE0": 0.96, "r2SCAN": 0.02, "r2SCAN_in_the_large_cell": 0.03}, "below_conduction_band_in_HSE06_eV": 5.0}]}}, "states": [{"method": "HSE06", "charge": 0, "stable_for_fermi_levels_eV": [0.0, 1.49], "net_spin_μB": 0, "structure": "One O lies between the sites, with 1 O at 1.46 Å, 1 Al at 1.83 Å and 1 Y at 2.39 Å. One Y lies on a 7-fold site of Zr, with 8 O at 2.14 to 2.92 Å. One Al lies 0.49 Å from a 7-fold site of Hf, with 6 O at 1.81 to 2.29 Å. A 3-fold site of O is empty, 1.07 Å from the O, 2.21 Å from the Y and 2.47 Å from the Al.", "energy_eV": {"HSE06": 15525.569}, "of_which_Kumagai_Oba_correction_eV": 0, "nearest_atoms": ["O 0.28 -0.11 0.20", "Y -0.01 1.34 -1.67", "Al 0.40 -1.59 1.28", "O 1.75 -0.15 0.11", "O -1.04 -2.35 2.08", "O 1.53 -2.70 2.23", "O 0.77 -0.41 2.75", "O 1.21 -2.61 -0.24", "O 0.86 -0.42 -2.51", "O 1.34 2.45 -0.30", "O -1.88 0.30 -2.42", "O -1.21 2.81 -2.93", "O 1.55 2.45 -2.94", "O -1.39 2.55 -0.28", "Hf -2.56 1.44 1.01", "O -3.17 -0.28 0.17", "O -1.83 0.34 2.64", "O -1.50 -2.46 -0.47"], "next_state_found": {"method": "HSE06", "higher_by_eV": {"HSE06": 0.03}, "net_spin_μB": 0, "structure": "One O lies between the sites, with 1 O at 1.45 Å, 1 Al at 1.83 Å and 1 Y at 2.50 Å. One Y lies on a 7-fold site of Zr, with 8 O at 2.13 to 2.96 Å. One Al lies 0.60 Å from a 7-fold site of Hf, with 5 O at 1.82 to 1.95 Å. A 3-fold site of O is empty, 1.19 Å from the O, 2.19 Å from the Y and 2.51 Å from the Al."}}, {"method": "HSE06", "charge": -1, "stable_for_fermi_levels_eV": null, "net_spin_μB": 1, "structure": "One Al lies 0.35 Å from a 7-fold site of Hf, with 6 O at 1.91 to 2.02 Å. One Y lies on a 7-fold site of Zr, with 7 O at 2.13 to 2.45 Å. Those two atoms are 3.91 Å apart. Its largest moments, in μB, are 0.81 on O and 0.11 on O.", "energy_eV": {"HSE06": 15527.293}, "of_which_Kumagai_Oba_correction_eV": 0.288}, {"method": "HSE06", "charge": -2, "stable_for_fermi_levels_eV": [1.49, 5.58], "net_spin_μB": 0, "structure": "One Al lies 0.30 Å from a 7-fold site of Hf, with 6 O at 1.86 to 2.13 Å. One Y lies on a 7-fold site of Zr, with 8 O at 2.14 to 3.04 Å. Those two atoms are 3.64 Å apart.", "energy_eV": {"HSE06": 15528.541}, "of_which_Kumagai_Oba_correction_eV": 0.71, "nearest_atoms": ["Al 0.22 -1.23 1.32", "Y -0.22 1.23 -1.32", "O -0.85 0.12 0.60", "O 0.60 -0.36 2.96", "O 1.73 -0.32 0.42", "O -1.21 -2.30 2.24", "O 1.35 -2.65 2.37", "O 0.99 -2.62 -0.09", "O 0.68 -0.45 -2.28", "O 1.19 2.40 -0.08", "O -2.08 0.26 -2.21", "O -1.54 2.66 -0.07", "O -1.36 2.73 -2.71", "O 1.40 2.40 -2.72", "O -1.71 -2.55 -0.32"], "next_state_found": {"method": "HSE06", "higher_by_eV": {"HSE06": 0.04}, "net_spin_μB": 0, "structure": "One Al lies on a 7-fold site of Hf, with 6 O at 1.90 to 2.13 Å. One Y lies on a 7-fold site of Zr, with 7 O at 2.14 to 2.46 Å. Those two atoms are 3.90 Å apart."}}], "search": {"charges_tried": [-4, -3, -2, -1, 0, 1, 2], "r2SCAN_relaxations_in_the_small_cell": 344, "r2SCAN_relaxations_in_the_main_cell": 43, "HSE06_relaxations": 33}, "host_crystal": {"lattice": "relaxed in r²SCAN", "primitive_cell_Å": ["0.0000 5.0513 0.0000", "-0.0078 0.0000 5.0786", "5.2656 0.0000 -0.0080"], "atoms_Å": ["Hf 0.1747 1.1744 0.0010", "Zr 5.1052 3.8692 2.5347", "Zr 2.4724 1.1821 2.5387", "Hf 2.8075 3.8769 -0.0031", "O 0.6838 2.1651 1.8207", "O 4.5383 2.8609 4.3656", "O 1.9054 2.1904 4.3696", "O 3.3166 2.8862 1.8166", "O 1.2180 4.8622 3.8199", "O 4.0558 0.1906 1.2611", "O 1.4230 4.8608 1.2651", "O 3.8508 0.1891 3.8159"], "static_permittivity_in_r2SCAN_xx_yy_zz": [20.5, 25.8, 24.5], "supercells": {"small": {"atoms": 96, "nearest_image_Å": 10.5}, "main": {"atoms": 144, "nearest_image_Å": 12.5, "matrix": [[-2, 1, -1], [1, -2, -1], [-1, -2, 1]], "k_point": [0.188, 0.187, -0.25]}, "large": {"atoms": 312, "nearest_image_Å": 16}}}, "notes_on_the_results": {"notes_with_values_in_HSE06_unless_they_name_another_method": ["Al_Hf–Y_Zr(0) has more of the host's atoms off their sites than at -2, so its further carriers may be held by the rearranged host as much as by the defect.", "Al_Hf–Y_Zr(+1) has a state in which atoms of the host have joined or left their sites to take the further holes, which isn't counted. It would lie under the less positive charges for a Fermi level below 0.98 eV.", "Al_Hf–Y_Zr(+2) has a state in which atoms of the host have joined or left their sites to take the further holes, which isn't counted. It would lie under the less positive charges for a Fermi level below 1.17 eV.", "As the cell gives it, Al_Hf would also take the charge -5 within 0.5 eV of the conduction band. That isn't counted, as those electrons may be the host's own, and so may those of any level as near to that band.", "Al_Hf(+1) has a state in which atoms of the host have joined or left their sites to take the further holes, which isn't counted. It would lie under the less positive charges for a Fermi level below 1.34 eV. The state that is given lies 1.14 eV above it.", "Al_Hf(+2) has a state in which atoms of the host have joined or left their sites to take the further holes, which isn't counted. It would lie under the less positive charges for a Fermi level below 1.16 eV.", "Y_Zr(+1) has a state in which atoms of the host have joined or left their sites to take the further holes, which isn't counted. It would lie under the less positive charges for a Fermi level below 0.84 eV. The state that is given lies 0.67 eV above it.", "Y_Zr(+2) has a state in which atoms of the host have joined or left their sites to take the further holes, which isn't counted. It would lie under the less positive charges for a Fermi level below 0.69 eV.", "In HSE06 the host traps a hole by itself, 0.34 eV from the band's edge, so a further one that a defect holds no more than 0.05 eV deeper isn't counted."]}, "run_times": ["search of many r²SCAN relaxations, four at a time, in the small cell, 9 runs (96 atoms): 1,017 to 2,746 s each on 16 vCPUs (AMD EPYC).", "r²SCAN relaxation, in the main cell, 44 runs: 57 to 601 s each on 8 vCPUs (AMD EPYC, Intel Xeon).", "HSE06 band edges, in the primitive cell (12 atoms): 27 s on 32 vCPUs (AMD EPYC).", "r²SCAN band edges, in the primitive cell, 2 runs (12 atoms): 9 to 48 s each on 32 vCPUs (AMD EPYC).", "HSE06 relaxation, in the main cell, 34 runs: 7 to 32 s each on one H100.", "r²SCAN relaxation, in the large cell: 78 s on 32 vCPUs (AMD EPYC).", "r²SCAN relaxation, in the large cell, 3 runs: 8 to 29 s each on one H100.", "PBE0 relaxation, in the main cell, 4 runs: 6 to 19 s each on one H100.", "PBE0 band edges, in the primitive cell (12 atoms): 24 s on 32 vCPUs (AMD EPYC)."]}